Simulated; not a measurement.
{"film": "amorphous SiO₂ with one OH group to six Si", "gas": "HCl", "bond": "Si–OH", "reaction": "Si–OH + HCl → Si–Cl + H₂O", "method": "Plane-wave PAW DFT in VASP 6.6.1, at Γ, in fixed periodic cells with one molecule and no spin. The learned potential PET-MAD, with D3(BJ), proposed paths from each bond's roomiest sides, chose the bonds that DFT repeats, and chose the optimiser's steps. r²SCAN+rVV10 converged every minimum and saddle on its own forces at 400 eV, and relaxed down both sides of each saddle. Vibrations, and the energies that an outcome or a doubt quotes, are also at those settings. The other energies are single points at those structures, at 600 eV and with harder PAW datasets for most non-metals, in r²SCAN+rVV10, r²SCAN, rev-vdW-DF2 and PBE0-D3(BJ), of which the last three may prefer other structures. The top and the products were also tried as a triplet and with opposed spins, in r²SCAN+rVV10.", "cells": "The film is modelled by 5 periodic cells, with no surface, which were chosen from 12 for a low energy and a wide gap. Each was built from chosen groups, with no dangling bond, by Wooten, Winer and Weaire's bond switching on our own rough springs, at a chosen 2.15 g/cm³, so its chemistry is assumed, and a deposited film has more defects. The learned potential PET-MAD-S 1.6 then relaxed each, with or without a brief anneal, and kept whichever of 60 or more local disturbances lowered it, and r²SCAN+rVV10 relaxed it to zero stress. This record uses 5 of them, with their atoms relaxed again in VASP.", "atoms_in_a_cell": {"Si": 36, "O": 75, "H": 6}, "check_against_measurements": "These reactions missed our check against the literature, which is thin, and covers only H₂O and H₂ at Si–O, Ge–O, Si–Si and Si–N. With zero-point energies, r²SCAN+rVV10's lowest energies of reaction were 0.5 to 1.6 eV under four measured enthalpies, in silica, a sodium silicate and amorphous silicon, with one sign right. That mean error of 1.1 eV, or 530% of their size, misses both our first mark of 35% and the looser 0.3 eV that replaced it. Looking afterwards, we found each measured value between our lowest and typical ones, so these quickly made cells' most strained bonds are probably weaker than those that such measurements see. Only two of three measured orders were right, as H₂ came out harder to free from silicon than from its nitride. Two barriers met their mark of 25% on average, which says little: H₂'s release from silicon was 36% too high, and SiO₂'s typical barrier for H₂O matched a value that a model only extrapolates from the growth of cracks.", "known_errors": "In 14 such reactions of small molecules, all four functionals put the top too low against CCSD(T), by 0.16 to 0.23 eV on average (12 to 18%). So their agreement doesn't bound the error, and a rate may be 10³ to 10⁴ times too high at 25 °C, though tunnelling would raise the true one. Their energies of reaction were 0.03 to 0.05 eV off (4 to 8%). At 26 bonds in films, none of them a sulphide or selenide, our second DFT code agreed in r²SCAN+rVV10 to about 0.01 eV (1 to 2%). So did a 2×2×2 mesh, but for In₂O₃ and silicon's Si–Si, where it was 0.05 to 0.08 eV higher (3 to 13%). The search can miss the molecule's lowest pose near a bond, which leaves a barrier too low. The rest is by the learned potential. In a cell twice as wide, tops moved by 0.05 eV on average (3%) and products by 0.08 eV (13%), mostly down. The choice of random bonds leaves a typical value unsure by about 0.2 eV (11% of a top, and 27% of an energy of reaction), and a lowest value depends on these cells' few most strained bonds. In eight cases of silicon's compounds with no metal, a search with twice the effort moved no lowest or median top or energy of reaction by over 0.07 eV (7% of their mean size).", "definitions": "The molecule H–Y splits across one of the film's bonds M–X, to give M–Y and X–H. Here M is Si, X is O, and Y is the molecule's Cl. Energies over the free gas include the strain of making room in a cell of fixed volume, which a surface would spare, and which can outweigh the bonds' own energies in a dense film or for a large molecule. The molecule reacts alone, inside the film. A second molecule, a surface, a charge or a radical can lower the barrier greatly. Other reactions, as where H goes to an atom that isn't bonded to M, weren't searched, and may be easier or end lower. These products too may lie lower once they have moved further apart. The top is the path's highest saddle, and the barrier counts from the lowest minimum found before it, which is usually the intact molecule near the bond or bound to M. Its way through the film to that minimum isn't included, and may be the slower step. The potential also proposed other forms of the molecule and of the products near the path's two ends, and the ways between those and the path weren't followed. The energy of reaction is that of the products' lowest form found, with the molecule that leaves taken to the gas. Where the film relaxed lower once the gas was taken away, energies count from that. Rates are for one bond, by harmonic transition-state theory, with no tunnelling or back reaction. Only the molecule, M, X and X's own H vibrate, none more softly than 60 cm⁻¹. A prefactor goes with the barrier as given, and so holds the zero-point term. The rate at 1 bar is the rate once there times the chance that a molecule is there, in equilibrium with an ideal gas, and free energies have each gas at 1 bar. The film needn't last at these temperatures.", "search": "The cells have 30 such bonds. The potential searched 30 at random. At the random ones it found a saddle at 29 and products that didn't last at 1. Those counts aren't DFT's.", "summary_eV": {"the lowest top over the free gas": {"r²SCAN+rVV10": 0.59, "r²SCAN": 0.88, "rev-vdW-DF2": 0.62, "PBE0-D3(BJ)": 0.67}, "the barrier at the bond with the lowest top": {"r²SCAN+rVV10": 0.91, "r²SCAN": 0.92, "rev-vdW-DF2": 0.87, "PBE0-D3(BJ)": 0.93}, "the lowest energy of reaction": {"r²SCAN+rVV10": 0.14, "r²SCAN": 0.21, "rev-vdW-DF2": 0.11, "PBE0-D3(BJ)": 0.06}, "a typical top over the free gas": {"r²SCAN+rVV10": 0.94, "r²SCAN": 1.22, "rev-vdW-DF2": 0.94, "PBE0-D3(BJ)": 0.98, "note": "It's over 3 bonds."}, "a typical barrier": {"r²SCAN+rVV10": 1.29, "r²SCAN": 1.31, "rev-vdW-DF2": 1.24, "PBE0-D3(BJ)": 1.3, "note": "It's over 3 bonds."}, "a typical energy of reaction": {"r²SCAN+rVV10": 0.33, "r²SCAN": 0.41, "rev-vdW-DF2": 0.31, "PBE0-D3(BJ)": 0.25, "note": "It's over 3 bonds."}}, "methods_agree_on": {"the sign of the lowest energy of reaction": true, "the sign of a typical energy of reaction": true, "the order of the bonds' tops": true, "the order of their energies of reaction": true}, "bonds": [{"cell": 1, "atoms_M_and_X": [8, 39], "chosen_for": "a low top", "outcome": "The path has 2 saddles. The barrier counts from another minimum of the molecule's, which lies 0.03 eV under the path's start.", "over_the_free_gas_and_the_bare_film_eV": {"before the top": {"r²SCAN+rVV10": -0.32, "r²SCAN": -0.04, "rev-vdW-DF2": -0.24, "PBE0-D3(BJ)": -0.26}, "top": {"r²SCAN+rVV10": 0.59, "r²SCAN": 0.88, "rev-vdW-DF2": 0.62, "PBE0-D3(BJ)": 0.67}, "products": {"r²SCAN+rVV10": 0.38, "r²SCAN": 0.47, "rev-vdW-DF2": 0.36, "PBE0-D3(BJ)": 0.31}}, "barrier_eV": {"r²SCAN+rVV10": 0.91, "r²SCAN": 0.92, "rev-vdW-DF2": 0.87, "PBE0-D3(BJ)": 0.93}, "r²SCAN+rVV10": {"zero-point_energies_to_add_eV": {"before the top": 0.06, "top": 0.12, "products": 0.05}, "top's_imaginary_wavenumber_with_the_rest_of_the_film_held_per_cm": 133, "each_step's_start,_saddle_and_end_over_the_path's_start,_at_the_search's_settings,_eV": [[0.0, 0.88, 0.7], [0.7, 0.81, 0.13]], "bare_film": {"M's_neighbours_Å": "O 1.61, O 1.61, O 1.61, O 1.62", "X's_neighbours_Å": "H 0.97, Si 1.61", "angles_at_X_from_M_degrees": [125], "distances_Å": {"M–X": 1.61}, "Bader_charges": {"M": 3.27, "X": -1.47}, "gap_at_Γ_eV": {"r²SCAN+rVV10": 6.21, "PBE0-D3(BJ)": 8.26}}, "before the top": {"distances_Å": {"M–X": 1.61, "M–Y": 4.49, "Y–H": 1.29, "X–H": 3.65}, "Bader_charges": {"M": 3.27, "X": -1.46, "Y": -0.36, "H": 0.36}, "Y's_neighbours_Å": "H 1.29", "gap_at_Γ_eV": {"r²SCAN+rVV10": 5.9, "PBE0-D3(BJ)": 7.74}}, "top": {"distances_Å": {"M–X": 1.73, "M–Y": 2.68, "Y–H": 1.93, "X–H": 1.02}, "Bader_charges": {"M": 3.24, "X": -1.45, "Y": -0.73, "H": 0.69}, "gap_at_Γ_eV": {"r²SCAN+rVV10": 4.66, "PBE0-D3(BJ)": 6.43}}, "products": {"distances_Å": {"M–Y": 2.01}, "Bader_charges": {"M": 3.21, "Y": -0.76}, "Y's_neighbours_Å": "Si 2.01", "gap_at_Γ_eV": {"r²SCAN+rVV10": 6.19, "PBE0-D3(BJ)": 8.11}}, "atoms_about_M_at_the_top_Å": "Si(M) 0.00 0.00 0.00; O -1.29 0.01 0.94; O 0.38 -1.43 -0.64; O 1.21 0.36 1.05; O(X) 0.19 1.49 -0.87; H(H) -0.35 1.45 -1.72; H 0.90 2.18 -0.71; Cl(Y) -1.62 0.06 -2.14; O 2.98 0.74 -1.69; O 2.41 3.04 -0.41; O 0.20 2.92 -3.32", "rates": {"25 °C": {"log10_prefactor_per_s": 11.2, "log10_rate_once_there_per_s": -4.3, "log10_rate_at_1_bar_per_s": -6.7, "its_range_over_the_methods": [-11.5, -6.7], "free_energy_of_reaction_eV": 0.43}, "400 °C": {"log10_prefactor_per_s": 11.5, "log10_rate_once_there_per_s": 4.6, "log10_rate_at_1_bar_per_s": -0.3, "its_range_over_the_methods": [-2.4, -0.3], "free_energy_of_reaction_eV": 0.4}, "900 °C": {"log10_prefactor_per_s": 11.5, "log10_rate_once_there_per_s": 7.6, "log10_rate_at_1_bar_per_s": 2.0, "its_range_over_the_methods": [0.7, 2.0], "free_energy_of_reaction_eV": 0.39}}}}, {"cell": 2, "atoms_M_and_X": [19, 40], "chosen_for": "being typical", "outcome": "The path has one saddle. The barrier counts from another minimum of the molecule's, which lies 0.12 eV under the path's start. With the rest of the film held, the reacting atoms have no unstable vibration at the top, so their softest stands in for it, and any rate is rougher. M and X are still bonded at the path's end, so any barrier to their parting isn't included.", "over_the_free_gas_and_the_bare_film_eV": {"top": {"r²SCAN+rVV10": 0.98, "r²SCAN": 1.23, "rev-vdW-DF2": 0.93, "PBE0-D3(BJ)": 1.01}, "products": {"r²SCAN+rVV10": 0.31, "r²SCAN": 0.39, "rev-vdW-DF2": 0.3, "PBE0-D3(BJ)": 0.23}}, "r²SCAN+rVV10": {"zero-point_energies_to_add_eV": {"before the top": 0.07, "top": 0.13, "products": 0.04}, "bare_film": {"M's_neighbours_Å": "O 1.62, O 1.62, O 1.62, O 1.63", "X's_neighbours_Å": "H 0.97, Si 1.62", "angles_at_X_from_M_degrees": [115], "distances_Å": {"M–X": 1.62}, "Bader_charges": {"M": 3.26, "X": -1.46}, "gap_at_Γ_eV": {"r²SCAN+rVV10": 6.28, "PBE0-D3(BJ)": 8.32}}, "before the top": {"distances_Å": {"M–X": 1.62, "M–Y": 4.21, "Y–H": 1.31, "X–H": 1.66}, "Bader_charges": {"M": 3.27, "X": -1.46, "Y": -0.42, "H": 0.4}, "Y's_neighbours_Å": "H 1.31", "gap_at_Γ_eV": {"r²SCAN+rVV10": 5.42, "PBE0-D3(BJ)": 7.23}}, "top": {"distances_Å": {"M–X": 1.76, "M–Y": 2.44, "Y–H": 1.9, "X–H": 1.01}, "Bader_charges": {"M": 3.23, "X": -1.43, "Y": -0.72, "H": 0.67}, "gap_at_Γ_eV": {"r²SCAN+rVV10": 4.92, "PBE0-D3(BJ)": 6.69}}, "products": {"distances_Å": {"M–Y": 2.03}, "Bader_charges": {"M": 3.21, "Y": -0.75}, "Y's_neighbours_Å": "Si 2.03", "gap_at_Γ_eV": {"r²SCAN+rVV10": 6.18, "PBE0-D3(BJ)": 8.17}}, "atoms_about_M_at_the_top_Å": "Si(M) 0.00 0.00 0.00; O -0.36 1.05 -1.18; O 1.50 -0.03 0.60; O -0.04 -1.45 -0.84; O(X) -1.25 -0.68 1.04; H(H) -1.58 0.13 1.55; H -1.98 -1.17 0.55; Cl(Y) -0.66 1.79 1.52; O -3.36 -1.84 0.08; O -3.79 0.49 1.11; O 1.57 3.59 1.98", "rates": {"25 °C": {"log10_prefactor_per_s": 11.1, "log10_rate_at_1_bar_per_s": -13.6, "its_range_over_the_methods": [-17.8, -12.7], "free_energy_of_reaction_eV": 0.34}, "400 °C": {"log10_prefactor_per_s": 11.5, "log10_rate_at_1_bar_per_s": -3.5, "its_range_over_the_methods": [-5.3, -3.1], "free_energy_of_reaction_eV": 0.31}, "900 °C": {"log10_prefactor_per_s": 11.6, "log10_rate_at_1_bar_per_s": 0.1, "its_range_over_the_methods": [-1.0, 0.3], "free_energy_of_reaction_eV": 0.28}}}}, {"cell": 2, "atoms_M_and_X": [20, 41], "chosen_for": "low products", "outcome": "The path has one saddle. The barrier counts from another minimum of the molecule's, which lies 0.14 eV under the path's start.", "over_the_free_gas_and_the_bare_film_eV": {"before the top": {"r²SCAN+rVV10": -0.28, "r²SCAN": -0.01, "rev-vdW-DF2": -0.15, "PBE0-D3(BJ)": -0.23}, "top": {"r²SCAN+rVV10": 0.77, "r²SCAN": 1.07, "rev-vdW-DF2": 0.84, "PBE0-D3(BJ)": 0.85}, "products": {"r²SCAN+rVV10": 0.14, "r²SCAN": 0.21, "rev-vdW-DF2": 0.11, "PBE0-D3(BJ)": 0.06}}, "barrier_eV": {"r²SCAN+rVV10": 1.06, "r²SCAN": 1.08, "rev-vdW-DF2": 0.99, "PBE0-D3(BJ)": 1.09}, "r²SCAN+rVV10": {"zero-point_energies_to_add_eV": {"before the top": 0.07, "top": 0.13, "products": 0.05}, "top's_imaginary_wavenumber_with_the_rest_of_the_film_held_per_cm": 71, "bare_film": {"M's_neighbours_Å": "O 1.61, O 1.62, O 1.62, O 1.63", "X's_neighbours_Å": "H 0.96, Si 1.62", "angles_at_X_from_M_degrees": [124], "distances_Å": {"M–X": 1.62}, "Bader_charges": {"M": 3.26, "X": -1.48}, "gap_at_Γ_eV": {"r²SCAN+rVV10": 6.28, "PBE0-D3(BJ)": 8.32}}, "before the top": {"distances_Å": {"M–X": 1.61, "M–Y": 4.19, "Y–H": 1.31, "X–H": 3.15}, "Bader_charges": {"M": 3.26, "X": -1.48, "Y": -0.38, "H": 0.39}, "Y's_neighbours_Å": "H 1.31", "gap_at_Γ_eV": {"r²SCAN+rVV10": 6.22, "PBE0-D3(BJ)": 8.25}}, "top": {"distances_Å": {"M–X": 1.79, "M–Y": 2.57, "Y–H": 1.92, "X–H": 1.01}, "Bader_charges": {"M": 3.22, "X": -1.41, "Y": -0.72, "H": 0.67}, "gap_at_Γ_eV": {"r²SCAN+rVV10": 5.39, "PBE0-D3(BJ)": 7.14}}, "products": {"distances_Å": {"M–Y": 2.03}, "Bader_charges": {"M": 3.2, "Y": -0.75}, "Y's_neighbours_Å": "Si 2.03", "gap_at_Γ_eV": {"r²SCAN+rVV10": 6.31, "PBE0-D3(BJ)": 8.35}}, "rates": {"25 °C": {"log10_prefactor_per_s": 11.3, "log10_rate_once_there_per_s": -6.5, "log10_rate_at_1_bar_per_s": -9.9, "its_range_over_the_methods": [-14.9, -9.9], "free_energy_of_reaction_eV": 0.18}, "400 °C": {"log10_prefactor_per_s": 11.8, "log10_rate_once_there_per_s": 3.9, "log10_rate_at_1_bar_per_s": -1.7, "its_range_over_the_methods": [-3.9, -1.7], "free_energy_of_reaction_eV": 0.15}, "900 °C": {"log10_prefactor_per_s": 11.9, "log10_rate_once_there_per_s": 7.4, "log10_rate_at_1_bar_per_s": 1.2, "its_range_over_the_methods": [-0.1, 1.2], "free_energy_of_reaction_eV": 0.13}}}}, {"cell": 2, "atoms_M_and_X": [24, 42], "chosen_for": "a low top", "outcome": "The path has one saddle. With the rest of the film held, the reacting atoms have no unstable vibration at the top, so their softest stands in for it, and any rate is rougher.", "over_the_free_gas_and_the_bare_film_eV": {"before the top": {"r²SCAN+rVV10": -0.53, "r²SCAN": -0.29, "rev-vdW-DF2": -0.52, "PBE0-D3(BJ)": -0.54}, "top": {"r²SCAN+rVV10": 0.62, "r²SCAN": 0.89, "rev-vdW-DF2": 0.66, "PBE0-D3(BJ)": 0.66}, "products": {"r²SCAN+rVV10": 0.15, "r²SCAN": 0.22, "rev-vdW-DF2": 0.1, "PBE0-D3(BJ)": 0.07}}, "barrier_eV": {"r²SCAN+rVV10": 1.15, "r²SCAN": 1.18, "rev-vdW-DF2": 1.18, "PBE0-D3(BJ)": 1.2}, "r²SCAN+rVV10": {"zero-point_energies_to_add_eV": {"before the top": 0.06, "top": 0.12, "products": 0.05}, "bare_film": {"M's_neighbours_Å": "O 1.61, O 1.61, O 1.62, O 1.64", "X's_neighbours_Å": "H 0.97, Si 1.62", "angles_at_X_from_M_degrees": [118], "distances_Å": {"M–X": 1.62}, "Bader_charges": {"M": 3.25, "X": -1.46}, "gap_at_Γ_eV": {"r²SCAN+rVV10": 6.28, "PBE0-D3(BJ)": 8.32}}, "before the top": {"distances_Å": {"M–X": 1.64, "M–Y": 4.64, "Y–H": 1.3, "X–H": 1.91}, "Bader_charges": {"M": 3.25, "X": -1.47, "Y": -0.38, "H": 0.37}, "Y's_neighbours_Å": "H 1.30", "gap_at_Γ_eV": {"r²SCAN+rVV10": 5.76, "PBE0-D3(BJ)": 7.57}}, "top": {"distances_Å": {"M–X": 1.76, "M–Y": 2.59, "Y–H": 1.94, "X–H": 1.0}, "Bader_charges": {"M": 3.22, "X": -1.44, "Y": -0.74, "H": 0.67}, "gap_at_Γ_eV": {"r²SCAN+rVV10": 5.17, "PBE0-D3(BJ)": 6.92}}, "products": {"distances_Å": {"M–Y": 2.03}, "Bader_charges": {"M": 3.19, "Y": -0.76}, "Y's_neighbours_Å": "Si 2.03", "gap_at_Γ_eV": {"r²SCAN+rVV10": 6.31, "PBE0-D3(BJ)": 8.26}}, "atoms_about_M_at_the_top_Å": "Si(M) 0.00 0.00 0.00; O 0.73 -0.66 -1.27; O -1.47 -0.62 0.31; O 0.98 -0.54 1.19; O(X) 0.28 1.67 0.51; H(H) -0.12 2.27 -0.18; H 1.15 1.98 0.97; Cl(Y) -1.10 1.60 -1.71; Si 0.74 -0.49 2.78; Si 0.12 -1.18 -2.68; H -1.98 -0.61 -2.33; O 2.43 2.34 1.60; O -3.64 0.27 -0.86; H 2.52 1.66 2.32; O -2.32 2.79 -3.98", "rates": {"25 °C": {"log10_prefactor_per_s": 10.4, "log10_rate_once_there_per_s": -9.0, "log10_rate_at_1_bar_per_s": -9.0, "its_range_over_the_methods": [-12.1, -9.0], "free_energy_of_reaction_eV": 0.19}, "400 °C": {"log10_prefactor_per_s": 10.7, "log10_rate_once_there_per_s": 2.1, "log10_rate_at_1_bar_per_s": -0.9, "its_range_over_the_methods": [-2.9, -0.9], "free_energy_of_reaction_eV": 0.16}, "900 °C": {"log10_prefactor_per_s": 10.7, "log10_rate_once_there_per_s": 5.8, "log10_rate_at_1_bar_per_s": 1.4, "its_range_over_the_methods": [0.2, 1.4], "free_energy_of_reaction_eV": 0.15}}}, "doubts": ["Some of these results are doubtful; see the notes after them."], "notes_on_the_results": {"doubts": ["The path's stretches weren't all joined by saddles' own descents, so it may have a further hump."]}}, {"cell": 3, "atoms_M_and_X": [1, 40], "chosen_for": "being typical", "outcome": "The path has 2 saddles.", "over_the_free_gas_and_the_bare_film_eV": {"before the top": {"r²SCAN+rVV10": -0.51, "r²SCAN": -0.25, "rev-vdW-DF2": -0.45, "PBE0-D3(BJ)": -0.47}, "top": {"r²SCAN+rVV10": 0.89, "r²SCAN": 1.17, "rev-vdW-DF2": 0.88, "PBE0-D3(BJ)": 0.91}, "products": {"r²SCAN+rVV10": 0.33, "r²SCAN": 0.41, "rev-vdW-DF2": 0.3, "PBE0-D3(BJ)": 0.24}}, "barrier_eV": {"r²SCAN+rVV10": 1.4, "r²SCAN": 1.42, "rev-vdW-DF2": 1.33, "PBE0-D3(BJ)": 1.38}, "r²SCAN+rVV10": {"zero-point_energies_to_add_eV": {"before the top": 0.07, "top": 0.15, "products": 0.04}, "top's_imaginary_wavenumber_with_the_rest_of_the_film_held_per_cm": 137, "each_step's_start,_saddle_and_end_over_the_path's_start,_at_the_search's_settings,_eV": [[0.0, 1.23, 1.14], [1.14, 1.43, 0.52]], "bare_film": {"M's_neighbours_Å": "O 1.62, O 1.62, O 1.63, O 1.64", "X's_neighbours_Å": "H 0.97, Si 1.62", "angles_at_X_from_M_degrees": [114], "distances_Å": {"M–X": 1.62}, "Bader_charges": {"M": 3.25, "X": -1.46}, "gap_at_Γ_eV": {"r²SCAN+rVV10": 6.12, "PBE0-D3(BJ)": 8.18}}, "before the top": {"distances_Å": {"M–X": 1.64, "M–Y": 3.8, "Y–H": 1.33, "X–H": 1.7}, "Bader_charges": {"M": 3.25, "X": -1.46, "Y": -0.42, "H": 0.42}, "Y's_neighbours_Å": "H 1.33", "gap_at_Γ_eV": {"r²SCAN+rVV10": 5.99, "PBE0-D3(BJ)": 7.85}}, "top": {"distances_Å": {"M–X": 2.37, "M–Y": 2.11, "Y–H": 2.34, "X–H": 0.97}, "Bader_charges": {"M": 3.16, "X": -1.28, "Y": -0.74, "H": 0.62}, "gap_at_Γ_eV": {"r²SCAN+rVV10": 5.42, "PBE0-D3(BJ)": 7.29}}, "products": {"distances_Å": {"M–Y": 2.04}, "Bader_charges": {"M": 3.19, "Y": -0.76}, "Y's_neighbours_Å": "Si 2.04", "gap_at_Γ_eV": {"r²SCAN+rVV10": 6.25, "PBE0-D3(BJ)": 8.3}}, "atoms_about_M_at_the_top_Å": "Si(M) 0.00 0.00 0.00; O 1.03 0.16 1.25; O -0.06 1.27 -1.03; O 0.83 -1.10 -0.93; Cl(Y) -1.78 0.53 1.00; O(X) -1.47 -1.84 -0.27; H -0.91 -2.60 -0.01; H(H) -2.12 -1.72 0.44; Si 0.84 -1.33 -2.54; O -0.52 -2.08 -3.00; O 0.01 -3.74 0.85; O -2.59 3.38 0.85; O -2.43 -2.08 3.03; O -4.23 -1.54 1.21; H -3.80 -2.14 -1.75; Si -3.89 -1.39 2.78; Si -4.82 -2.65 0.19; O -3.97 -4.03 0.39", "rates": {"25 °C": {"log10_prefactor_per_s": 10.8, "log10_rate_once_there_per_s": -12.8, "log10_rate_at_1_bar_per_s": -13.0, "its_range_over_the_methods": [-17.1, -12.4], "free_energy_of_reaction_eV": 0.35}, "400 °C": {"log10_prefactor_per_s": 11.7, "log10_rate_once_there_per_s": 1.2, "log10_rate_at_1_bar_per_s": -2.7, "its_range_over_the_methods": [-4.8, -2.7], "free_energy_of_reaction_eV": 0.32}, "900 °C": {"log10_prefactor_per_s": 12.0, "log10_rate_once_there_per_s": 6.0, "log10_rate_at_1_bar_per_s": 0.7, "its_range_over_the_methods": [-0.5, 0.7], "free_energy_of_reaction_eV": 0.29}}}}, {"cell": 3, "atoms_M_and_X": [35, 42], "chosen_for": "being typical", "outcome": "The path has one saddle. The barrier counts from another minimum of the molecule's, which lies 0.03 eV under the path's start. M and X are still bonded at the path's end, so any barrier to their parting isn't included.", "over_the_free_gas_and_the_bare_film_eV": {"before the top": {"r²SCAN+rVV10": -0.4, "r²SCAN": -0.13, "rev-vdW-DF2": -0.33, "PBE0-D3(BJ)": -0.35}, "top": {"r²SCAN+rVV10": 0.95, "r²SCAN": 1.26, "rev-vdW-DF2": 0.99, "PBE0-D3(BJ)": 1.02}, "products": {"r²SCAN+rVV10": 0.35, "r²SCAN": 0.43, "rev-vdW-DF2": 0.34, "PBE0-D3(BJ)": 0.28}}, "barrier_eV": {"r²SCAN+rVV10": 1.35, "r²SCAN": 1.38, "rev-vdW-DF2": 1.32, "PBE0-D3(BJ)": 1.37}, "r²SCAN+rVV10": {"zero-point_energies_to_add_eV": {"before the top": 0.06, "top": 0.14, "products": 0.05}, "top's_imaginary_wavenumber_with_the_rest_of_the_film_held_per_cm": 51, "bare_film": {"M's_neighbours_Å": "O 1.62, O 1.62, O 1.63, O 1.63", "X's_neighbours_Å": "H 0.97, Si 1.62", "angles_at_X_from_M_degrees": [122], "distances_Å": {"M–X": 1.62}, "Bader_charges": {"M": 3.26, "X": -1.47}, "gap_at_Γ_eV": {"r²SCAN+rVV10": 6.12, "PBE0-D3(BJ)": 8.18}}, "before the top": {"distances_Å": {"M–X": 1.62, "M–Y": 3.82, "Y–H": 1.29, "X–H": 4.79}, "Bader_charges": {"M": 3.26, "X": -1.48, "Y": -0.36, "H": 0.36}, "Y's_neighbours_Å": "H 1.29", "gap_at_Γ_eV": {"r²SCAN+rVV10": 6.0, "PBE0-D3(BJ)": 7.87}}, "top": {"distances_Å": {"M–X": 1.76, "M–Y": 2.57, "Y–H": 2.06, "X–H": 1.01}, "Bader_charges": {"M": 3.23, "X": -1.42, "Y": -0.74, "H": 0.69}, "gap_at_Γ_eV": {"r²SCAN+rVV10": 4.57, "PBE0-D3(BJ)": 6.34}}, "products": {"distances_Å": {"M–Y": 2.02}, "Bader_charges": {"M": 3.2, "Y": -0.76}, "Y's_neighbours_Å": "Si 2.02", "gap_at_Γ_eV": {"r²SCAN+rVV10": 6.22, "PBE0-D3(BJ)": 8.09}}, "rates": {"25 °C": {"log10_prefactor_per_s": 10.4, "log10_rate_once_there_per_s": -12.4, "log10_rate_at_1_bar_per_s": -13.3, "its_range_over_the_methods": [-18.5, -13.3], "free_energy_of_reaction_eV": 0.4}, "400 °C": {"log10_prefactor_per_s": 10.9, "log10_rate_once_there_per_s": 0.8, "log10_rate_at_1_bar_per_s": -3.3, "its_range_over_the_methods": [-5.6, -3.3], "free_energy_of_reaction_eV": 0.38}, "900 °C": {"log10_prefactor_per_s": 11.0, "log10_rate_once_there_per_s": 5.2, "log10_rate_at_1_bar_per_s": 0.1, "its_range_over_the_methods": [-1.2, 0.1], "free_energy_of_reaction_eV": 0.37}}}}], "run_times": ["r²SCAN+rVV10 relaxation of the film alone, in VASP, 5 runs (117 atoms): 204 to 357 s each on 16 vCPUs (AMD EPYC, Intel Xeon).", "a search for the reaction's paths with the learned potential PET-MAD and D3(BJ), 5 runs (119 atoms): 1,724 to 3,903 s each on 8 vCPUs (AMD EPYC).", "r²SCAN+rVV10 search for the saddle and its two sides, in VASP, with the learned potential PET-MAD choosing the steps, 6 runs (119 atoms): 1,967 to 3,866 s each on 16 vCPUs (AMD EPYC, Intel Xeon).", "r²SCAN+rVV10 relaxation of the products, in VASP, with the learned potential PET-MAD choosing the steps, 12 runs (116 atoms): 219 to 889 s each on 16 vCPUs (AMD EPYC, Intel Xeon).", "single points in r²SCAN+rVV10, then rev-vdW-DF2, then r²SCAN, then PBE0-D3(BJ), in VASP, 23 runs (2 to 119 atoms): 158 to 1,976 s each on 16 vCPUs (AMD EPYC, Intel Xeon).", "r²SCAN+rVV10 vibrations of the reacting atoms, by finite differences, in VASP, 24 runs (116 to 119 atoms): 660 to 2,061 s each on 16 vCPUs (AMD EPYC, Intel Xeon).", "r²SCAN+rVV10 single points with no spin, opposed spins and as a triplet, in VASP, 12 runs (116 to 119 atoms): 557 to 4,030 s each on 16 vCPUs (AMD EPYC, Intel Xeon).", "r²SCAN+rVV10 relaxation of the film once the gas is taken out, in VASP, with the learned potential PET-MAD choosing the steps, 6 runs (117 atoms): 244 to 806 s each on 16 vCPUs (AMD EPYC, Intel Xeon).", "r²SCAN+rVV10 relaxation and vibrations of the free gas, in VASP, 2 runs (2 to 3 atoms): 303 to 507 s each on 16 vCPUs (Intel Xeon)."]}